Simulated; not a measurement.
{"formula": "CoNiIrGa", "space_group": "F-43m", "property": "relaxed structure and formation energy", "method": {"name": "r²SCAN", "program": "dft", "known_error": "On magnetic metals in our tests, it missed measured formation enthalpies by 0.08 eV per atom and volumes by 2% on average. Its competing phases and elements may have used any of our builds. Put on one zero, their energies agreed within 0.13 meV per atom in nine of ten, but about one magnetic run in fifty ended in another state."}, "notes": ["A learned potential took the relaxation's first steps, and DFT finished it. No distortion of lower symmetry was looked for, except any that an order of spins or orbitals brings, so the crystal may be unstable against one.", "The values with spin–orbit coupling rest on a further run, with no atom moved and the spins started along c. All the others leave it out.", "The hull is built from a list of measured and predicted phases of these elements, in the same method. Most of those were relaxed by a learned potential and then loosely by DFT, which in a few left the potential's cell as it was.", "In our tests the cohesive energies of 22 transition metals missed by 0.4 eV per atom on average, and a compound carries its elements' errors in proportion.", "The states at the Fermi level are averaged over about 0.1 eV.", "Our list of phases has no other structure of this formula, so none was compared.", "r²SCAN puts the magnetic metals Cr, Fe and Co too low in energy beside many of their compounds, so one that has been made can seem unstable, most of all where that element is among its competing phases. In our tests, the formation energies of CoSb, Co₂P, Zr₂Co, HfCo₂, FeGe, FeSi and Cr₃Si lay about 0.1 to 0.2 eV per atom above measured ones, but those of Pt's alloys with Cr or Fe (CrPt₃, FePt, FePt₃ and Fe₃Pt) lay about as far below.", "r²SCAN can give a metal moments that are too large, or that the real one lacks, and can choose the wrong order."], "values": {"formation_energy_eV_per_atom": -0.175, "energy_above_hull_meV_per_atom": 70, "cohesive_energy_eV_per_atom": 5.01, "band_gap_eV": 0.0, "states_at_fermi_level_per_eV_per_atom": 0.49, "unenhanced_sommerfeld_coefficient_mJ_per_K2_per_mol_of_atoms": 1.15, "density_g_per_cm3": 12.62, "volume_Å3_per_atom": 12.48, "magnetic_order": "ferromagnetic", "kind_of_order_is_decided_in_this_method": true, "net_moment_μB_per_formula_unit": 2.69, "formation_energy_with_spin_orbit_eV_per_atom": -0.167, "band_gap_with_spin_orbit_eV": 0.0, "states_at_fermi_level_with_spin_orbit_per_eV_per_atom": 0.49, "dimensions_of_bonding": 3, "is_polar": false, "nearest_neighbours_Å": {"Co–Ga": 2.53, "Co–Ni": 2.53, "Ni–Ir": 2.53}, "neighbours": {"Co": "4 Ni at 2.53 Å, 4 Ga at 2.53 Å and 6 Ir at 2.92 Å", "Ni": "4 Ir at 2.53 Å, 4 Co at 2.53 Å and 6 Ga at 2.92 Å", "Ir": "4 Ni at 2.53 Å, 4 Ga at 2.53 Å and 6 Co at 2.92 Å", "Ga": "4 Co at 2.53 Å, 4 Ir at 2.53 Å and 6 Ni at 2.92 Å"}, "lowest_mixture_of_other_formulas": [{"formula": "NiIr6Ga5", "space_group": "Immm", "share_of_atoms": 0.5, "formation_energy_eV_per_atom": -0.382, "structure_is_from": "Alexandria"}, {"formula": "Co3Ni", "space_group": "P6_3/mmc", "share_of_atoms": 0.333, "formation_energy_eV_per_atom": -0.021, "structure_is_from": "the Materials Project"}, {"formula": "Ni3Ga", "space_group": "Pm-3m", "share_of_atoms": 0.167, "formation_energy_eV_per_atom": -0.278, "structure_is_from": "the Materials Project"}], "energy_above_that_mixture_meV_per_atom": 70}, "structure": {"cell": {"a": 5.845}, "sites": [["Co", "4a", 0, 0, 0], ["Ni", "4c", 0.25, 0.25, 0.25], ["Ir", "4b", 0.5, 0.5, 0.5], ["Ga", "4d", 0.75, 0.75, 0.75]], "relaxed_in": "r²SCAN", "before_relaxation": {"source": "a calculated one from the Open Quantum Materials Database", "space_group": "F-43m", "cell": {"a": 5.871}, "sites": [["Co", "4a", 0, 0, 0], ["Ni", "4c", 0.25, 0.25, 0.25], ["Ir", "4b", 0.5, 0.5, 0.5], ["Ga", "4d", 0.75, 0.75, 0.75]]}}, "notes_on_the_results": {"notes": ["The formation energy is relative to ferromagnetic fcc Co (lower in r²SCAN than its usual form), ferromagnetic fcc Ni, fcc Ir and α-Ga."]}, "run_times": {"relaxation_and_ground_state": ["The learned potential PET-OMat, first guess at the structure, which DFT may not use (4 atoms): 8 s on 4 vCPUs (Intel Xeon).", "r²SCAN single point, 8 runs: from 7 s (4 atoms, 1,024 k-points, light settings) to 56 s (8 atoms, 512 k-points, spin-polarised, light settings) on 4 vCPUs, summing to 2.5 min.", "r²SCAN single point, 4 runs (16 atoms, 256 k-points, spin-polarised, light settings): 13 to 50 s each on 16 vCPUs, summing to 1.7 min.", "r²SCAN relaxation (4 atoms, 9×9×9 k-mesh, spin-polarised, 4 steps): 22 s on 4 vCPUs (Intel Xeon).", "r²SCAN relaxation, 2 runs (spin-polarised): 8 s (8 atoms, 392 k-points, 5 steps) and 10 s (4 atoms, 16×16×16 k-mesh, 4 steps) on 16 vCPUs (AMD EPYC).", "r²SCAN single point with band energies (4 atoms, 16×16×16 k-mesh, bands at 145 k-points, spin-polarised): 17 s on 4 vCPUs (AMD EPYC).", "r²SCAN single point with density of states (4 atoms, 14×14×14 k-mesh, spin-polarised): 13 s on 4 vCPUs (AMD EPYC).", "r²SCAN+SOC single point with density of states (4 atoms, 14×14×14 k-mesh): 24 s on 16 vCPUs (AMD EPYC).", "Together these used 52 vCPU-minutes."]}}